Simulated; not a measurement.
{"formula": "(NH4)2VOF4·H2O", "space_group": "P2_1/c", "property": "magnetic ground state among collinear orders", "method": {"name": "r²SCAN+U+rVV10 (U = 1 eV on V)", "program": "dft", "known_error": "On oxides and halides with a U in our tests, it told rightly whether a magnet has a net moment or is an antiferromagnet in 158 of 184, missed measured ordered moments by 0.3 μB on average, and gave an order to 10 of 11 that really have none. Its competing phases and elements may have used any of our builds. Put on one zero, their energies agreed within 0.13 meV per atom in nine of ten, but about one magnetic run in fifty ended in another state."}, "notes": ["The moments are spins alone, and a site's is that within a sphere whose radius is about 0.4 of its atom's shortest bond.", "A label such as O1 counts that element's sites, in the structure's order.", "This is the lowest state found from 19 collinear starts.", "A U can give moments to a compound with one d electron that really has none, as it does the metal SrVO₃, and VO₂, whose ions really pair."], "caution": "Some of these results are doubtful; see the notes after them.", "values": {"magnetic_order": "ferromagnetic", "kind_of_order_is_decided_in_this_method": false, "net_moment_μB_per_formula_unit": 1.0, "magnetisation_T": 0.073, "site_moments_μB": {"V": 0.73, "O1": -0.12}}, "structure": {"cell": {"a": 7.068, "b": 9.676, "c": 9.449, "beta": 98.57}, "sites": [["N", "4e", 0.1339, 0.1781, 0.0479], ["N", "4e", 0.2777, 0.6113, 0.8613], ["H", "4e", -0.0032, 0.6577, 0.4223], ["H", "4e", 0.1288, 0.148, 0.9425], ["H", "4e", 0.1394, 0.6006, 0.8083], ["H", "4e", 0.166, 0.2181, 0.5567], ["H", "4e", 0.2428, 0.1279, 0.1118], ["H", "4e", 0.3071, 0.5362, 0.9389], ["H", "4e", 0.289, 0.7073, 0.9073], ["H", "4e", 0.3738, 0.6038, 0.7907], ["H", "4e", 0.4546, 0.2307, 0.8272], ["H", "4e", 0.4394, 0.6233, 0.5602], ["V", "4e", 0.2772, 0.5393, 0.2373], ["O", "4e", 0.158, 0.6601, 0.1488], ["O", "4e", 0.4562, 0.1343, 0.8597], ["F", "4e", 0.0837, 0.0924, 0.7666], ["F", "4e", 0.2588, 0.6035, 0.4309], ["F", "4e", 0.3282, 0.0749, 0.5803], ["F", "4e", 0.4668, 0.1169, 0.2437]], "relaxed_in": "r²SCAN+U+rVV10 (U = 1 eV on V)", "starting_structure": "a calculated one from the Materials Project"}, "ground_state": {"method": "r²SCAN+U+rVV10", "program": "dft", "energy_above_hull_meV_per_atom": 8}, "notes_on_the_results": {"notes": ["The lowest orders that were compared lie within 1 meV per magnetic atom of each other, so in this method the crystal would order only below about 10 K, if at all, unless other pairs of spins couple more strongly.", "The magnetic order is undecided, since the lowest states are too close to rank with confidence. One of them has opposed spins and no net moment, and the values are for another.", "The electrons with a U may settle in several states, and this is the lowest that a search found in this cell."]}}